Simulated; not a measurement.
{"formula": "Cu2ZnSiSeS3", "space_group": "Cm", "property": "band gap under pressure", "method": {"name": "r²SCAN, from cells of slightly less and more volume with the shape and atoms relaxed, at 0 K", "program": "dft", "known_error": "In our tests of r²SCAN on nine mostly stiff crystals without moments, the gap's dE/d ln V was on average 1.0 eV from the measured one and its dE/dP 7 meV per GPa, though a soft crystal's error per GPa can be many times that."}, "notes": ["The remaining notes are on the crystal's structure and ground state.", "r²SCAN puts Cu's and Ag's filled d levels too high, so such a compound's gap is typically 0.6 to 1.1 eV too narrow, and can close."], "values": {"gap_slope_with_pressure_meV_per_GPa": 58.5, "gap_slope_with_log_volume_eV": -4.9, "least_direct_gap_slope_with_log_volume_eV": -4.9, "hydrostatic_bulk_modulus_GPa": 83.7}, "structure": {"cell": {"a": 7.52, "b": 7.457, "c": 6.494, "beta": 125}, "sites": [["Cu", "4b", 0, 0.2341, 0], ["Zn", "2a", 0.4942, 0, 0.4802], ["Si", "2a", 0.9834, 0, 0.4815], ["Se", "2a", 0.3543, 0, 0.7406], ["S", "2a", 0.8759, 0, 0.7255], ["S", "4b", 0.3677, 0.2673, 0.2394]], "relaxed_in": "r²SCAN", "starting_structure": "a calculated one from the Open Quantum Materials Database"}, "ground_state": {"method": "r²SCAN", "program": "dft", "energy_above_hull_meV_per_atom": 10, "band_gap_eV": 1.44, "magnetic_order": "none"}, "notes_on_the_results": {"notes": ["With 2% less and more volume (steps of 0.02 in ln V), and the shape and atoms relaxed, the pressure changes by +1.76 and −1.59 GPa, which is a bulk modulus of 83.7 GPa. Each 1% of volume changes a by 0.32%, b by 0.34% and c by 0.33%, and the angles too.", "The r²SCAN gap changes by +99 meV when squeezed and by −97 meV when stretched, so dE/d ln V is −4.90 eV and dE/dP is 58.5 meV per GPa.", "The gap stays direct, so the least direct gap has nearly the same slope."]}, "run_times": {"this_property": ["r²SCAN relaxation in a fixed cell, 7 runs (8 atoms, 245 k-points): from 11 s (1 step) to 40 s (5 steps) on 16 vCPUs (AMD EPYC), summing to 2.5 min.", "r²SCAN single point with band energies, 3 runs (8 atoms, bands at 44 k-points): from 14 s to 15 s (both of those: 75 k-points) on 4 vCPUs (AMD EPYC), summing to 43 s.", "Together these used 43 vCPU-minutes."]}}